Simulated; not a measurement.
{"formula": "HfGeTe", "space_group": "P4/nmm", "property": "shifts of the vibrations at Γ with pressure", "method": {"name": "harmonic modes at Γ, from force constants by displacements in r²SCAN+rVV10, in cells with 2% less and more volume, with the shape and atoms relaxed", "program": "The DFT code, with our own scripts for the modes and their slopes", "known_error": "In our only test on a metal, Sb, the slope was nearly twice the measured one, while in 14 insulators without moments, half of 62 measured slopes, all under 10 cm⁻¹ per GPa, were met within 0.4."}, "notes": ["A Grüneisen parameter is −d ln ν/d ln V, and a slope is that times the frequency over the bulk modulus, both at zero pressure and 0 K.", "In our tests, two codes' Grüneisen parameters differed by up to 0.15 for lines above 170 cm⁻¹, and mostly by up to 0.4 for those from 90 to 150, and none under 90 was compared. For a line near 90 cm⁻¹ that pressure softens fast, they were −5.9 and −4.4.", "In our tests on 20 non-magnetic metals in r²SCAN, 1.5 times the k-points along each axis changed the highest line's Grüneisen parameter by 3% or less in 18, and by 10 and 14% in the other two.", "The k-points can move a metal's low modes far: in our tests a denser mesh raised one by half in one metal, and made a large imaginary one real in another.", "The values leave out spin–orbit coupling.", "The remaining notes are on the crystal's structure and ground state.", "A real form can lie above another if it is made at high pressure or temperature. DFT can also misrank two forms, as r²SCAN puts rutile above anatase, and hcp Co above bcc."], "caution": "Some of these results are doubtful; see the notes after them.", "values": {"highest_mode_slope_cm-1_per_GPa": 3.0, "highest_mode_gruneisen_parameter": 1.4, "least_gruneisen_parameter_of_modes_from_50_cm-1": 1.1, "modes": [{"frequency_cm-1": 74, "symmetry": "Eg", "allowed_in": "Raman", "gruneisen_parameter": 2.4, "slope_cm-1_per_GPa": 1.8, "kinetic_energy_and_motion": "Hf 69%, Te 18%"}, {"frequency_cm-1": 104, "symmetry": "Eu", "allowed_in": "infrared", "gruneisen_parameter": 1.6, "slope_cm-1_per_GPa": 1.7, "kinetic_energy_and_motion": "Ge 72%, Te 27%"}, {"frequency_cm-1": 130, "symmetry": "A1g", "allowed_in": "Raman", "gruneisen_parameter": 3.0, "slope_cm-1_per_GPa": 3.8, "kinetic_energy_and_motion": "Te 57%, Hf 43%"}, {"frequency_cm-1": 142, "symmetry": "A2u", "allowed_in": "infrared", "gruneisen_parameter": 1.8, "slope_cm-1_per_GPa": 2.5, "kinetic_energy_and_motion": "Te 66%, Hf 23%"}, {"frequency_cm-1": 146, "symmetry": "Eg", "allowed_in": "Raman", "gruneisen_parameter": 2.8, "slope_cm-1_per_GPa": 4.0, "kinetic_energy_and_motion": "Ge 63%, Te 36%; stretches Ge–Ge"}, {"frequency_cm-1": 153, "symmetry": "Eu", "allowed_in": "infrared", "gruneisen_parameter": 2.1, "slope_cm-1_per_GPa": 3.2, "kinetic_energy_and_motion": "Hf 52%, Te 39%"}, {"frequency_cm-1": 165, "symmetry": "A1g", "allowed_in": "Raman", "gruneisen_parameter": 1.1, "slope_cm-1_per_GPa": 1.8, "kinetic_energy_and_motion": "Hf 57%, Te 43%"}, {"frequency_cm-1": 177, "symmetry": "Eg", "allowed_in": "Raman", "gruneisen_parameter": 2.12, "slope_cm-1_per_GPa": 3.7, "kinetic_energy_and_motion": "Te 46%, Hf 30%, Ge 24%"}, {"frequency_cm-1": 185, "symmetry": "B1g", "allowed_in": "Raman", "gruneisen_parameter": 1.12, "slope_cm-1_per_GPa": 2.0, "kinetic_energy_and_motion": "Ge 100%; stretches Hf–Ge"}, {"frequency_cm-1": 214, "symmetry": "A2u", "allowed_in": "infrared", "gruneisen_parameter": 1.4, "slope_cm-1_per_GPa": 3.0, "kinetic_energy_and_motion": "Ge 71%, Hf 29%; stretches Hf–Ge"}], "bulk_modulus_GPa": 101, "percent_change_of_axes_for_1_percent_of_volume": {"a": 0.3, "c": 0.41}}, "structure": {"origin_choice": 2, "cell": {"a": 3.866, "c": 8.486}, "sites": [["Hf", "2c", 0.25, 0.25, 0.246], ["Ge", "2a", 0.75, 0.25, 0], ["Te", "2c", 0.25, 0.25, 0.6218]], "relaxed_in": "r²SCAN+rVV10", "starting_structure": "a measured one from the Crystallography Open Database"}, "ground_state": {"method": "r²SCAN+rVV10", "program": "dft", "energy_above_hull_meV_per_atom": 14, "magnetic_order": "none"}, "notes_on_the_results": {"notes": ["If it's really a metal, free electrons largely hide the infrared lines.", "A separate calculation of its harmonic spectrum, by frozen waves, found no imaginary mode at its own wavevectors.", "The remaining notes are on the crystal's structure and ground state.", "Started from a learned potential's guess instead, DFT relaxes the crystal into another form, with space group P4/nmm and 22.87 Å³ per atom, which is 15 meV per atom lower.", "The crystal lies 14 meV per atom above another structure of this formula, one from the Materials Project in space group P4/nmm too but with its atoms arranged differently."]}, "run_times": {"this_property": ["r²SCAN+rVV10 relaxation in a fixed cell, 7 runs (6 atoms, 648 k-points): from 8 s (2 steps) to 12 s (4 steps) on 16 vCPUs (AMD EPYC), summing to 69 s.", "r²SCAN+rVV10 finite-difference Γ-point phonons with their ground state, 3 runs (6 atoms, 648 k-points): 75 s to 1.9 min each on 16 vCPUs (AMD EPYC), summing to 4.9 min.", "Together these used 97 vCPU-minutes."]}}